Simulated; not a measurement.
{"formula": "Ga2SbAs", "space_group": "P-4m2", "property": "point defect", "of": {"defect": "Sb on Ga's site"}, "method": {"name": "r²SCAN+rVV10 supercell at one k-point, searched from several starting structures in PBEsol, corrected for its size, and set against HSE06's band edges", "program": "VASP 6.6.1, with our DFT code for the band edges and the permittivity, and pydefect 0.10.1 for the correction", "known_error": "This sort of defect wasn't checked systematically, but donors' levels deeper than 0.1 eV were 0.4 eV from measured ones on average, and anion vacancies' 0.6 eV; formation energies were 0.5 eV off for Schottky and Frenkel pairs, nearly all in halides, and a like calculation of neutral oxygen vacancies was 0.8 eV off."}, "notes": ["Only the nearest neighbours are listed, so longer bonds may be left out.", "The remaining notes are on the crystal's structure and ground state.", "The ground state's two gaps alone don't show whether spin–orbit coupling has inverted the bands.", "With spin–orbit coupling a gap in r²SCAN+rVV10 is usually too narrow, unless the bands are inverted, so it needn't be nearer the real one than the gap without."], "caution": "Some of these results are doubtful; see the notes after them.", "structure": {"cell": {"a": 4.157, "c": 5.88}, "sites": [["Ga", "2g", 0, 0.5, 0.2672], ["Sb", "1a", 0, 0, 0], ["As", "1c", 0.5, 0.5, 0.5]], "relaxed_in": "r²SCAN+rVV10", "starting_structure": "an ordered model of a disordered alloy, made by putting other elements into a structure from the Materials Project or the Crystallography Open Database and relaxing it with the learned potential PET-OMat"}, "values": {"host_band_gap_eV": 0.66, "stable_charges": [2, 1, 0], "further_charges_may_be_stable": true, "transition_levels": [{"charges": "+2/+1", "above_valence_band_eV": 0.16, "below_conduction_band_eV": 0.5}, {"charges": "+1/0", "above_valence_band_eV": 0.44, "below_conduction_band_eV": 0.22}], "formation_energy_with_fermi_level_at_valence_band_top_eV": {"+2": 1.05, "+1": 1.22, "0": 1.66}, "formation_energy_with_fermi_level_in_mid_gap_eV": 1.55, "growth_for_these_energies": {"favours_the_defect": "most", "chemical_potentials_from_elements_at_0_K_eV": {"Sb": 0.0, "Ga": -0.41}, "in_equilibrium_with": ["the phases into which the crystal would decompose, in its place", "elemental Sb", "solid GaAs from the Materials Project"]}, "opposite_growth": {"chemical_potentials_from_elements_at_0_K_eV": {"Sb": -0.41, "Ga": 0.0}, "in_equilibrium_with": ["the phases into which the crystal would decompose, in its place", "elemental Ga", "solid GaAs from the Materials Project"], "adds_to_formation_energy_eV": 0.83}, "unpaired_electrons": {"+2": 0, "+1": 1, "0": 0}, "capture_of_a_carrier": {"charge_before": 0, "captures": "hole", "zero_phonon_line_eV": 0.44, "relaxation_energy_eV": 0.2, "mean_phonon_energy_meV": 15, "huang_rhys_factor": 12.9, "classical_barrier_to_nonradiative_capture_eV": 0.08, "emission_peak_if_radiative_eV": 0.25, "emission_width_at_300_K_eV": 0.24}}, "ground_state": {"method": "r²SCAN+rVV10", "program": "our DFT code", "energy_above_hull_meV_per_atom": 35, "magnetic_order": "none"}, "notes_on_the_results": {"notes": ["Charges from +2 to 0 were calculated, in a supercell of 48 atoms whose images lie 11.0 Å apart. There, at one mean-value k-point, away from Γ, VASP relaxed nine defect structures with PBEsol, and then, with r²SCAN+rVV10, the best at each charge that the defect held. A relaxation stops, often at its first step in the second functional, once it is predicted to gain under 4 meV more in the first or 8 meV in the second, and that gain is counted. One that runs out of steps may have up to 50 meV left. The size correction (after Kumagai and Oba) uses a static permittivity of 15.9. Across a direct gap of only 0.32 eV that permittivity may be too large, and so the correction too small.", "Aligned by the mean electrostatic potential, HSE06's valence-band top lies 0.14 eV below r²SCAN+rVV10's, and its conduction-band bottom 0.24 eV above r²SCAN+rVV10's, whose gap is 0.28 eV with the supercell's settings. These values leave out spin–orbit coupling, which narrows the ground state's gap by 0.18 eV. Unless it is said below, a deep level stays put while those edges move, so its depth changes by that edge's shift.", "At a charge of +2, it has 2 As at 2.66 Å and 2 Sb at 2.78 Å, where Ga had 2 As at 2.49 Å and 2 Sb at 2.61 Å. At a charge of +1, with one unpaired electron and 65% of the atoms' spin on two As and one Sb, it has 2 As at 2.74 Å and 2 Sb at 2.81 Å, where Ga had 2 As at 2.49 Å and 2 Sb at 2.61 Å. At a charge of 0, it has 2 As at 2.75 to 2.79 Å and 2 Sb at 2.83 Å, where Ga had 2 As at 2.49 Å and 2 Sb at 2.61 Å, and lies 0.3 Å off the site.", "These energies put the crystal 35 meV per atom above its competing phases of other formulas, so it is taken as level with them, which narrows the chemical potentials' range or fixes them.", "At a charge of 0 the defect can capture a hole from the valence-band top, which frees 0.44 eV. The atoms then move, by 5.7 amu^½ Å in mass-weighted distance, and give 0.20 eV to phonons, so the emission peaks at 0.25 eV. By the forces that set off that motion, the phonons' mean energy is 15 meV, and so the Huang–Rhys factor is 13. That makes the band 0.13 eV wide at half its height in the cold, and 0.24 eV at 300 K. The two states' parabolas cross 0.08 eV up, which is the classical barrier to capture without light. Any error in HSE06's gap passes into these energies. Stiff modes rule the phonons' mean energy, so the Huang–Rhys factor is a lower bound. In our tests in GaN, this method's emission peaks were 0.15 to 0.9 eV too low.", "No run was made at a negative charge, since the search stops where PBEsol shows no level of the defect's own for more electrons, so such a state isn't ruled out. That near the valence-band top, and at so high a charge, (+2/+1) may not lie in the gap at all, given the error of the correction for the cell's size.", "The remaining notes are on the crystal's structure and ground state.", "In r²SCAN+rVV10, a gap as narrow as this crystal's is often half the real one, or less."]}, "run_times": {"this_property": ["Our DFT code, r²SCAN single point, 2 runs (4 atoms): 5 s (96 k-points) and 7 s (392 k-points) on 4 vCPUs (AMD EPYC).", "Our DFT code, r²SCAN single point with band energies, 4 runs (4 atoms): from 7 s (216 k-points, bands at 13 k-points) to 9 s (216 k-points, bands at 138 k-points) on 4 vCPUs (AMD EPYC), summing to 30 s.", "Our DFT code, HSE06 single point with band energies (4 atoms, 245 k-points, bands at 3 k-points): 44 s on 16 vCPUs (AMD EPYC).", "Our DFT code, r²SCAN DFPT Γ-point phonons, permittivity and Born charges with their ground state (4 atoms, 392 k-points, 4,400-point k-mesh for the density and further k-points of its own for the field's response): 47 s on 16 vCPUs (AMD EPYC).", "pydefect, finite-size charge corrections, 9 runs: 2 to 3 s each on 4 vCPUs (AMD EPYC), summing to 20 s.", "Its runs, timed or not, include those on the perfect crystal, and any on an element, but not those behind its hull of competing phases."]}}